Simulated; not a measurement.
{"material": "amorphous SiO₂/largely crystalline HfO₂ with an oxide layer of 75% Sc and 25% In", "family": "dipole layers between amorphous silica and largely crystalline hafnia", "design": {"dopant": "Sc", "codopant": "In", "share": 25}, "added_cations_1e14_per_cm2": {"In": 1.81, "Sc": 5.44}, "method": "Learned potentials made this structure. NEP89 quenched the two films, and PET-MAD relaxed them, and then, with every mass set to 25 u, melted the middle of the stack at 5000 K, held it at 3200 K for 4.5 ps, cooled it to 1400 K in 9 ps and then to 100 K, and relaxed it. r²SCAN at 500 eV (PAW, Γ point, dipole correction) then relaxed it for up to 12 steps, towards 0.12 eV/Å. Atoms tagged 0 stayed where the potentials put them, and those tagged 2 moved as one body. The undoped stacks' and crystalline oxides' values were calculated beforehand in the DFT code, with the same PAW files. A threshold shift is the vacuum step of a blank, which is the same stack with a layer of HfO₂, less this stack's.", "check_against_measurements": "This method missed its check: for six elements, differences between mean shifts were 0.32 V off, where 0.25 was allowed and predicting no change gives 0.44. That supports a large change's direction, and not its size. The other quantities are unchecked. No measured shift was compared for In. Measured with Sc alone, in other stacks: −0.05 V for a whole film of its oxide, with fixed charge taken out (Adachi et al., ECS Transactions 11(4), 157, 2007).", "limits": "There is no silicon channel, gate metal or fixed charge, and the layer was put at the interface by hand. The potentials have no explicit long-range electrostatics. PET-MAD's energies favour large dipoles more than r²SCAN's do, so it probably exaggerates differences between layers. The slab's free faces can set its gap. The melt's height is fixed by an assumed volume for each oxide, which the added thickness mostly repeats.", "note": "This is one small glass. Its step scatters from glass to glass by 0.6 to 1.2 V, depending on the layer, so only the mean of many is a prediction. A state's shares are as the DFT code divides it among the atoms, and another division would give other shares.", "zero_of_the_shifts": "The blank only adds HfO₂ to HfO₂, which should shift nothing, yet its vacuum step lies 0.26 ± 0.05 V from that of the stack with no layer, for an unknown cause. So the zero of these shifts is unsure by about that much, and those from the blank were mostly more negative than the measured ones. This layer's mean shift is negative from the blank and positive from the stack with no layer, so the calculation doesn't show which way it moves a threshold.", "threshold_shift_of_all_cells_V": {"mean": -0.006, "standard_error": 0.071, "cells": 124, "mean_from_the_stack_with_no_layer": 0.261}, "r2SCAN": {"vacuum_step_hafnia_less_silica_eV": -1.06, "slab_gap_eV": 3.651, "highest_filled_state_shares": {"O": 0.94, "Si": 0.01, "Hf": 0.03, "In": 0.02, "Sc": 0.01}, "lowest_empty_state_shares": {"O": 0.52, "Si": 0.04, "Hf": 0.07, "In": 0.28, "Sc": 0.1}, "threshold_shift_V": -0.489, "largest_force_left_eV_per_angstrom": 0.1, "dopants": {"In": {"effective_coordination_number": 5.11, "oxygen_bond_angstrom": 2.16, "share_of_its_oxygens_on_Si": 0.5, "share_of_its_oxygens_on_Hf": 0.5}, "Sc": {"effective_coordination_number": 4.83, "oxygen_bond_angstrom": 2.086, "share_of_its_oxygens_on_Si": 0.33, "share_of_its_oxygens_on_Hf": 0.67}}, "Si_O_Si_bridges": 43, "oxygens_on_one_Si": 10, "O_O_bonds": 0}, "structure_from_the_learned_potentials": {"cell_angstrom": [10.5, 10.5, 29.0], "elements": "O O Si O O O O O O O Si O O O Si Si O O Si Si O O Si Si O O Si O Si Si O Si Si Si Si Si O Si Si O Si O Si O O O O O Si O O O O O O Si O O O O O O O Si O O Si O O O O O Hf O O Hf O O O O O Hf Hf Hf O Hf O O O O Hf O O O Hf O O Hf Hf O O O O O O O Hf O O O Hf Hf Hf O O O O O O O O Hf O O O Hf Hf Hf O Hf O Hf O O Hf O O O O Hf Hf Hf O O O O In O O O O Sc Sc Sc In Sc Sc O Sc O O O O O", "tags": "01011101001011010000100101111100011100000000010100001111011111011111100021121221221111222221221111221121121221112112212122112112122221121122122111111111111111111111", "positions_angstrom": [[8.918, 8.432, 8.574], [2.94, 6.943, 14.104], [9.775, 1.052, 7.341], [7.66, 10.026, 10.288], [3.589, 5.104, 12.036], [5.857, 1.048, 11.58], [4.837, 8.443, 8.172], [7.345, 7.444, 10.493], [6.283, 1.078, 8.788], [0.777, 1.049, 6.754], [6.446, 7.734, 13.655], [5.702, 6.305, 5.744], [0.463, 2.64, 13.351], [5.018, 6.51, 10.166], [7.134, 6.383, 6.616], [10.186, 1.177, 13.104], [3.78, 4.45, 5.489], [2.109, 9.531, 5.629], [1.842, 8.138, 6.47], [5.511, 2.351, 8.143], [1.162, 9.743, 10.284], [2.535, 3.349, 7.443], [4.111, 5.93, 6.14], [8.147, 3.735, 10.625], [6.579, 3.515, 7.92], [2.62, 8.963, 12.486], [0.642, 0.792, 10.083], [3.797, 3.26, 14.449], [9.127, 7.844, 12.74], [8.396, 8.615, 10.1], [4.159, 5.885, 7.764], [8.142, 3.76, 7.642], [2.794, 3.078, 9.012], [10.443, 4.1, 12.864], [2.322, 5.452, 11.139], [2.29, 8.715, 10.928], [8.94, 2.442, 7.041], [2.239, 0.499, 6.327], [9.228, 8.556, 6.984], [8.087, 7.658, 6.214], [5.133, 6.892, 8.607], [8.111, 5.044, 6.617], [3.501, 2.99, 6.178], [4.367, 2.756, 9.212], [4.866, 2.257, 6.668], [10.409, 1.055, 11.507], [2.849, 6.98, 5.821], [6.914, 4.76, 10.902], [3.508, 9.333, 8.502], [3.264, 0.193, 7.608], [6.653, 6.576, 8.159], [2.259, 8.384, 8.039], [6.027, 6.476, 12.618], [1.024, 5.079, 12.171], [2.095, 7.067, 10.758], [3.388, 8.493, 13.838], [0.204, 7.961, 6.527], [2.321, 4.438, 9.846], [7.824, 2.186, 10.578], [3.572, 1.137, 12.948], [5.049, 8.538, 13.735], [3.036, 9.544, 15.039], [8.663, 4.085, 9.153], [6.856, 0.916, 10.335], [3.57, 9.331, 10.108], [9.133, 3.874, 11.93], [6.387, 6.278, 11.008], [1.832, 1.857, 9.642], [8.665, 1.079, 13.619], [9.102, 10.183, 6.732], [2.8, 1.732, 5.396], [9.939, 0.973, 8.961], [10.25, 8.193, 23.177], [6.617, 10.318, 17.362], [8.655, 9.423, 15.755], [6.749, 2.945, 23.18], [1.371, 5.106, 19.844], [1.502, 4.238, 23.552], [3.249, 1.47, 21.79], [4.963, 0.084, 19.956], [10.248, 9.444, 21.594], [3.249, 2.944, 23.178], [5.282, 1.927, 13.268], [10.198, 9.547, 19.288], [10.042, 4.983, 17.827], [7.863, 0.784, 15.477], [8.5, 1.799, 23.604], [3.249, 6.721, 21.792], [6.75, 6.72, 21.792], [8.498, 9.488, 23.552], [8.5, 5.608, 22.079], [8.524, 0.17, 19.972], [10.25, 6.722, 21.788], [1.498, 1.797, 23.602], [1.87, 1.136, 17.943], [8.679, 6.307, 12.596], [9.97, 4.766, 14.32], [9.848, 3.861, 19.503], [3.25, 8.194, 23.179], [4.999, 1.798, 23.603], [1.463, 0.171, 19.846], [0.79, 7.896, 19.235], [10.249, 1.471, 21.791], [1.708, 4.813, 16.291], [0.553, 0.198, 14.09], [5.0, 7.048, 23.604], [3.324, 4.521, 19.483], [6.748, 9.443, 21.595], [10.248, 4.195, 21.597], [5.954, 0.852, 14.832], [6.834, 9.738, 19.329], [6.899, 4.792, 19.288], [6.751, 8.193, 23.179], [0.661, 7.459, 16.383], [8.561, 5.538, 20.024], [4.995, 4.239, 23.552], [8.496, 4.24, 23.554], [5.064, 5.421, 20.047], [6.75, 1.471, 21.792], [2.774, 2.889, 18.514], [8.502, 7.047, 23.604], [4.999, 0.358, 22.079], [10.314, 7.926, 13.854], [8.705, 2.4, 16.08], [3.249, 4.194, 21.594], [3.436, 3.592, 16.427], [4.904, 6.446, 17.371], [1.498, 0.358, 22.076], [0.196, 2.436, 18.388], [4.999, 5.608, 22.08], [4.998, 9.488, 23.552], [8.498, 0.359, 22.079], [6.749, 4.193, 21.596], [5.398, 8.165, 16.459], [3.655, 9.116, 19.56], [1.497, 9.488, 23.55], [4.77, 4.266, 17.916], [3.196, 9.914, 17.86], [3.249, 9.442, 21.595], [10.249, 2.944, 23.18], [1.044, 6.356, 18.048], [1.498, 5.608, 22.08], [1.498, 7.048, 23.604], [8.356, 8.547, 18.561], [0.337, 10.218, 17.445], [6.856, 6.141, 17.741], [1.06, 6.27, 14.714], [7.062, 6.811, 14.874], [8.007, 3.214, 19.067], [6.227, 3.857, 13.559], [1.415, 2.128, 16.112], [7.789, 5.119, 13.836], [0.127, 9.258, 15.589], [10.389, 3.364, 16.518], [2.42, 1.177, 14.549], [4.473, 5.061, 13.765], [7.428, 8.08, 16.805], [3.09, 6.366, 18.366], [4.699, 10.188, 16.391], [4.397, 5.422, 15.752], [9.527, 8.46, 11.28], [7.692, 8.632, 13.143], [3.718, 1.473, 16.49], [5.305, 8.168, 19.13]]}, "structure_after_r2SCAN": {"cell_angstrom": [10.5, 10.5, 29.0], "elements": "O O Si O O O O O O O Si O O O Si Si O O Si Si O O Si Si O O Si O Si Si O Si Si Si Si Si O Si Si O Si O Si O O O O O Si O O O O O O Si O O O O O O O Si O O Si O O O O O Hf O O Hf O O O O O Hf Hf Hf O Hf O O O O Hf O O O Hf O O Hf Hf O O O O O O O Hf O O O Hf Hf Hf O O O O O O O O Hf O O O Hf Hf Hf O Hf O Hf O O Hf O O O O Hf Hf Hf O O O O In O O O O Sc Sc Sc In Sc Sc O Sc O O O O O", "tags": "01011101001011010000100101111100011100000000010100001111011111011111100021121221221111222221221111221121121221112112212122112112122221121122122111111111111111111111", "positions_angstrom": [[8.918, 8.432, 8.574], [2.934, 7.186, 14.075], [9.775, 1.052, 7.341], [7.672, 10.069, 10.289], [3.561, 5.217, 11.99], [5.82, 1.097, 11.551], [4.837, 8.443, 8.172], [7.32, 7.488, 10.463], [6.283, 1.078, 8.788], [0.777, 1.049, 6.754], [6.419, 7.882, 13.564], [5.702, 6.305, 5.744], [0.451, 2.789, 13.254], [4.995, 6.538, 10.16], [7.134, 6.383, 6.616], [10.14, 1.337, 13.049], [3.78, 4.45, 5.489], [2.109, 9.531, 5.629], [1.842, 8.138, 6.47], [5.511, 2.351, 8.143], [1.134, 9.782, 10.227], [2.535, 3.349, 7.443], [4.111, 5.93, 6.14], [8.116, 3.786, 10.622], [6.579, 3.515, 7.92], [2.553, 9.122, 12.43], [0.637, 0.831, 10.072], [3.713, 3.53, 14.369], [9.077, 7.924, 12.693], [8.382, 8.646, 10.081], [4.159, 5.885, 7.764], [8.142, 3.76, 7.642], [2.794, 3.078, 9.012], [10.417, 4.256, 12.812], [2.301, 5.526, 11.077], [2.257, 8.781, 10.891], [8.94, 2.442, 7.041], [2.239, 0.499, 6.327], [9.228, 8.556, 6.984], [8.087, 7.658, 6.214], [5.133, 6.892, 8.607], [8.111, 5.044, 6.617], [3.501, 2.99, 6.178], [4.367, 2.756, 9.212], [4.866, 2.257, 6.668], [10.386, 1.12, 11.474], [2.849, 6.98, 5.821], [6.874, 4.805, 10.869], [3.508, 9.333, 8.502], [3.264, 0.193, 7.608], [6.653, 6.576, 8.159], [2.259, 8.384, 8.039], [5.986, 6.595, 12.578], [0.989, 5.219, 12.098], [2.082, 7.141, 10.706], [3.394, 8.723, 13.757], [0.204, 7.961, 6.527], [2.32, 4.46, 9.822], [7.79, 2.236, 10.6], [3.461, 1.464, 12.776], [5.041, 8.712, 13.583], [3.1, 9.856, 14.885], [8.663, 4.085, 9.153], [6.849, 0.945, 10.339], [3.561, 9.375, 10.098], [9.108, 3.977, 11.899], [6.369, 6.328, 10.995], [1.831, 1.877, 9.629], [8.626, 1.284, 13.575], [9.102, 10.183, 6.732], [2.8, 1.732, 5.396], [9.939, 0.973, 8.961], [10.054, 8.651, 22.99], [6.505, 10.766, 17.209], [8.502, 9.733, 15.641], [6.554, 3.403, 22.993], [1.194, 5.501, 19.685], [1.307, 4.696, 23.364], [3.054, 1.928, 21.603], [4.779, 0.526, 19.76], [10.053, 9.902, 21.407], [3.054, 3.402, 22.991], [5.201, 2.158, 13.116], [10.007, 9.952, 19.141], [9.892, 5.362, 17.636], [7.719, 1.126, 15.419], [8.304, 2.257, 23.417], [3.054, 7.179, 21.605], [6.555, 7.178, 21.604], [8.303, 9.946, 23.365], [8.305, 6.066, 21.892], [8.336, 0.604, 19.79], [10.055, 7.18, 21.601], [1.303, 2.255, 23.415], [1.695, 1.51, 17.791], [8.612, 6.385, 12.63], [9.983, 4.919, 14.277], [9.663, 4.258, 19.321], [3.054, 8.652, 22.992], [4.804, 2.256, 23.416], [1.292, 0.582, 19.687], [0.609, 8.3, 19.086], [10.054, 1.929, 21.604], [1.625, 5.105, 16.161], [0.533, 0.388, 14.033], [4.805, 7.506, 23.417], [3.151, 4.906, 19.328], [6.553, 9.901, 21.408], [10.053, 4.653, 21.41], [5.845, 1.112, 14.694], [6.662, 10.157, 19.16], [6.684, 5.107, 19.16], [6.556, 8.651, 22.992], [0.615, 7.797, 16.255], [8.359, 5.917, 19.835], [4.8, 4.696, 23.365], [8.301, 4.698, 23.367], [4.86, 5.91, 19.86], [6.554, 1.929, 21.605], [2.617, 3.272, 18.351], [8.307, 7.505, 23.417], [4.804, 0.815, 21.892], [10.245, 8.099, 13.802], [8.513, 2.852, 15.852], [3.054, 4.652, 21.407], [3.366, 3.908, 16.339], [4.786, 6.817, 17.281], [1.303, 0.816, 21.889], [0.033, 2.82, 18.227], [4.804, 6.066, 21.892], [4.804, 9.946, 23.365], [8.303, 0.817, 21.892], [6.554, 4.651, 21.409], [5.328, 8.498, 16.326], [3.471, 9.554, 19.395], [1.302, 9.946, 23.363], [4.697, 4.581, 17.868], [2.991, 10.259, 17.675], [3.054, 9.9, 21.408], [10.054, 3.402, 22.993], [0.887, 6.742, 17.936], [1.303, 6.066, 21.892], [1.303, 7.506, 23.417], [8.19, 8.94, 18.442], [0.142, 10.595, 17.304], [6.721, 6.501, 17.643], [1.032, 6.533, 14.624], [7.01, 7.008, 14.829], [7.846, 3.564, 18.927], [6.185, 4.042, 13.528], [1.278, 2.428, 15.963], [7.758, 5.22, 13.942], [-0.03, 9.548, 15.491], [10.28, 3.722, 16.339], [2.353, 1.507, 14.42], [4.44, 5.298, 13.712], [7.326, 8.357, 16.682], [2.922, 6.701, 18.175], [4.59, 10.533, 16.265], [4.372, 5.687, 15.695], [9.532, 8.46, 11.224], [7.666, 8.754, 13.028], [3.616, 1.812, 16.379], [5.114, 8.602, 18.944]]}, "run_times": ["melt and quench of 2 cells with the learned potential PET-MAD, 64 runs (164 atoms): 2,433 to 5,319 s each on 4 vCPUs (AMD EPYC, Intel Xeon).", "r²SCAN relaxation, 126 runs (164 atoms): 102 to 1,076 s each on 16 vCPUs (AMD EPYC, Intel Xeon).", "HSE06 single point, 4 runs (164 atoms): 652 to 1,494 s each on 16 vCPUs (AMD EPYC, Intel Xeon)."]}